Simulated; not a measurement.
{"fragment": "SiHI", "formula": "SiHI", "face": "TaSi₂(10-12)", "about": "Part of a network of reactions for the thermal atomic layer deposition of TaSi2 on itself. The slab was cut from the crystal at rev-vdW-DF2's lattice (a = 4.800, c = 6.586 Å), and is 7.6 Å thick, with its lowest 52% of atoms held and Si outermost. In rev-vdW-DF2 it had the lowest surface energy of 24 endings of 6 low-index faces that aren't polar, each in its smallest cell, at chemical potentials midway between those of the film's equilibria with its two neighbouring solids. In rev-vdW-DF2's tests of this slab with Cl, CO and an adatom, a finer k-mesh than the energies' moved an energy of adsorption by up to 0.009 eV (0.6%), a wider cell (where the site was the same) by 0.01 eV (0.7%), and more held layers by 0.06 eV (3.8%), where the percentages are of those energies' mean size.", "method": "Plane-wave PAW DFT. rev-vdW-DF2 made the structures and vibrations, from starts that learned potentials proposed, and r²SCAN+rVV10, optB88-vdW and RPBE are single points on those structures. optB88-vdW is close kin to rev-vdW-DF2, so their agreement shows little, and RPBE has no dispersion, so it binds large fragments too weakly. A star marks what is adsorbed. Each fragment is alone in its cell on a clean face, where a film that grows is crowded and rough. Energies are electronic, with no zero-point energy unless they say so. The slab is Ta27Si60, with its lowest 45 atoms held, in a cell of 1.53 nm² by 25 Å, with a dipole correction. Its k-mesh is 2×2 shifted for structures and 3×3 shifted for energies, which are extrapolated from a Gaussian smearing of 0.2 eV. Each energy had a search for lower electronic states. rev-vdW-DF2's also tested for a magnet, and the other methods have spin only where it found one. Free molecules and solids were relaxed in rev-vdW-DF2 too, in cells and meshes of their own, and each method has one cutoff for them and the slab. Atoms count as bonded within 1.22 times the sum of their covalent radii plus 0.1 Å, and hollows of different stacking aren't told apart. Wavenumbers are with the slab held still, so by the reduced mass the stretch of a bond to one of its atoms is too low, by up to about half where that atom is much the lighter.", "search": "The learned potential PET-MAD relaxed 40 starts, which were made by docking it at random sites. It then tried 16 changes to the lowest. Another learned potential relaxed 96 more starts. DFT relaxed 6 of the proposed structures.", "known_errors": ["Against 9 binding energies of H, O and small molecules on Ru, Rh and Ir, derived from measurements, the mean absolute error was 0.33 eV (29% of the mean size) in rev-vdW-DF2, 0.49 (43%) in r²SCAN+rVV10, 0.33 (29%) in optB88-vdW and 0.29 (25%) in RPBE. In rev-vdW-DF2, all of them were too strong. RPBE's error is mostly that of NH₃ and two alkanes, which it binds too weakly or not at all. In rev-vdW-DF2, 7 differences between them of over 0.2 eV (0.61 on average) were 25% off, and 100% had the right sign. So rev-vdW-DF2 missed our pass mark (0.2 eV and 25%, with differences under 50% off and 85% right in sign). Trends between faces are barely tested. No measured case had a halogen, a precursor or a large ligand, or was on Mo or a compound.", "A random 75 early fragments were searched again, about three times as hard and from another seed. In rev-vdW-DF2 that found a state over 0.1 eV lower (3% of a mean formation energy) in 6 of them, by at most 0.8 eV. The larger ones among them had had about 50 to 65 starts on PET-MAD, where later ones have 112."], "first_starts_that_became_something_else_on_PET-MAD": {"SiH* + I*": 13, "H* + I* + Si*": 1}, "formation_energy_eV": {"reaction": "SiH4(g) + HI(g) → SiHI* + 2 H2(g)", "rev-vdW-DF2": -1.76, "r²SCAN+rVV10": -1.8, "optB88-vdW": -1.6, "RPBE": -1.05, "range": "0.75 eV, 48% of their mean size (0.20 eV without RPBE)", "signs": "agree"}, "in_rev-vdW-DF2": {"bonded": "Si to 2 Si and 2 Ta; H to 1 Ta", "bonds_to_the_slab_Å": {"Si1–Si(s)": [2.44, 2.57], "Si1–Ta(s)": [2.58, 2.69], "H2–Ta(s)": [1.9]}, "own_bonds_Å": {"Si1–H2": 1.78, "Si1–I3": 2.47}, "bader_charge_e": -0.44, "bader_charges_e": {"Si1": 0.51, "H2": -0.51, "I3": -0.45}, "work_function_eV": {"clean": 4.94, "with_it": 4.97}, "d_band_centre_of_the_bonded_atoms_when_clean_eV": 0.59, "largest_move_of_a_slab_atom_Å": 0.15, "wavenumbers_cm-1": "27 34 101 176 241 408 513 887 1451", "poses_and_their_eV_above_it_on_the_structures_mesh": [["Si to 2 Si and 2 Ta; H to 1 Ta", 0.0], ["Si to 2 Si and 2 Ta; H to 1 Ta", 0.1], ["Si to 1 Si and 2 Ta; H to 1 Ta", 0.23], ["Si to 1 Si and 1 Ta", 0.29], ["Si to 1 Si and 1 Ta; I to 1 Si and 1 Ta", 0.38]], "structure_Å": "Si1 0.00 0.00 0.45; H2 0.75 -1.60 0.65; I3 -0.62 0.08 2.84; Ta(s) -1.76 -0.39 -1.55; Ta(s) 1.23 -1.58 -1.18; Si(s) -0.93 2.13 -0.65; Si(s) 2.08 0.99 -0.36"}, "run_times": ["a search for a fragment's poses with the learned potential PET-MAD (90 atoms): 213 s on 16 vCPUs (AMD EPYC).", "relaxations with a learned potential, and not DFT (90 atoms): 10 s on one shared H100.", "rev-vdW-DF2 relaxation of a slab, 7 runs (87 to 90 atoms): 36 to 189 s each on 16 vCPUs (AMD EPYC).", "rev-vdW-DF2 single point on a slab, with a search for lower electronic states, 3 runs (87 to 90 atoms): 24 to 455 s each on 16 vCPUs (AMD EPYC).", "r²SCAN+rVV10 single point on a slab, with a search for lower electronic states, 2 runs (87 to 90 atoms): 135 to 269 s each on 16 vCPUs (AMD EPYC).", "optB88-vdW single point on a slab, with a search for lower electronic states, 2 runs (87 to 90 atoms): 43 to 111 s each on 16 vCPUs (AMD EPYC).", "RPBE single point on a slab, with a search for lower electronic states, 2 runs (87 to 90 atoms): 48 to 69 s each on 16 vCPUs (AMD EPYC).", "rev-vdW-DF2 force constants of an adsorbate by finite differences in the DFT code (90 atoms): 286 s on 16 vCPUs (AMD EPYC)."]}